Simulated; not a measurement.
{"formula": "Na2BeSiS4", "space_group": "I-4", "property": "band gap", "method": {"name": "HSE06, without phonons or spin–orbit coupling, but for the values that name the coupling", "program": "dft", "known_error": "In our tests on crystals other than halides to which it gave 4 to 6 eV, HSE06 missed 14 measured band gaps by 0.4 eV on average, nearly always too narrow, and 28 edges of absorption by as much, either way."}, "structure": {"cell": {"a": 6.157, "c": 8.455}, "sites": [["Na", "2a", 0, 0, 0], ["Na", "2c", 0, 0.5, 0.25], ["Be", "2b", 0, 0, 0.5], ["Si", "2d", 0, 0.5, 0.75], ["S", "8g", 0.1654, 0.254, 0.6192]], "relaxed_in": "r²SCAN", "starting_structure": "a calculated one from the Alexandria database"}, "values": {"band_gap_eV": 4.86, "gap_type": "direct", "valence_top_at": "Γ", "conduction_bottom_at": "Γ", "least_direct_gap_eV": 4.86, "band_gap_with_spin_orbit_eV": 4.86}, "ground_state": {"method": "r²SCAN", "program": "dft", "energy_above_hull_meV_per_atom": 28, "band_gap_eV": 4.28, "magnetic_order": "none"}, "notes_on_the_results": {"notes": ["Spin–orbit coupling doesn't change the gap in r²SCAN on this structure, and so is taken not to change HSE06's."]}, "run_times": {"this_property": ["HSE06 single point with band energies (8 atoms, 3×3×3 k-mesh, bands at 7 k-points): 13 s on 16 vCPUs (Intel Xeon).", "r²SCAN+SOC single point with band energies (8 atoms, 4×4×4 k-mesh, with a search for the band edges over many further k-points): 13 s on 16 vCPUs (Intel Xeon).", "Together these used 6.9 vCPU-minutes.", "Of these, the runs added for a study of the band edges with spin–orbit coupling (methods run: r²SCAN+SOC) used 3.5 vCPU-minutes.", "A calculation may also rest on runs that weren't added for it."]}}